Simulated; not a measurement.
{"formula": "CaGeF6", "space_group": "Fm-3m", "property": "dielectric response", "method": {"name": "r²SCAN perturbation theory, at 0 K", "program": "dft", "known_error": "In our tests against measurements, in r²SCAN, electronic permittivities of main-group and closed-shell compounds were typically 4% too high (65 crystals)."}, "notes": ["The indices and the reflectance, at normal incidence, hold well below the gap and above the vibrations, and the polarisability is by Clausius and Mossotti's relation.", "Tensors have x along a and y in the plane of a and b, and a Born tensor is that of the atom at its site's listed position, with a row for each direction of the field.", "The listed frequencies are harmonic, at Γ and transverse, with each degenerate set given once, and a negative one is imaginary. Stability away from Γ wasn't calculated.", "The remaining notes are on the crystal's structure and ground state.", "The gap of a halide in r²SCAN is typically 25 to 35% too narrow, by our tests."], "caution": "Some of these results are doubtful; see the notes after them.", "structure": {"cell": {"a": 8.081}, "sites": [["Ca", "4a", 0, 0, 0], ["Ge", "4b", 0.5, 0.5, 0.5], ["F", "24e", 0.2776, 0, 0]], "relaxed_in": "r²SCAN", "starting_structure": "a calculated one from the Open Quantum Materials Database"}, "values": {"static_permittivity": null, "electronic_permittivity": 1.84, "ionic_permittivity": null, "refractive_index": 1.36, "principal_refractive_indices": [1.356, 1.356, 1.356], "birefringence": 0.0, "reflectance_below_the_gap": 0.023, "electronic_polarisability_Å3_per_formula_unit": 6.89, "static_permittivity_tensor": null, "electronic_permittivity_tensor": [[1.84, 0, 0], [0, 1.84, 0], [0, 0, 1.84]], "born_charges_e": [{"site": "Ca", "mean": 2.47}, {"site": "Ge", "mean": 3.67}, {"site": "F", "mean": -1.02, "tensor": [[-1.76, 0, 0], [0, -0.65, 0], [0, 0, -0.65]]}], "infrared_active_frequencies_cm-1": [221, 352, 607], "permittivity_that_each_adds": null, "other_optical_frequencies_cm-1": [-36, 191, 305, 500, 674], "highest_polar_longitudinal_frequency_cm-1": 692}, "ground_state": {"method": "r²SCAN", "program": "dft", "energy_above_hull_meV_per_atom": 7, "magnetic_order": "none"}, "notes_on_the_results": {"notes": ["The static permittivity is too unsure to count as a result. A vibration at Γ is imaginary, at 36i cm⁻¹, so in r²SCAN the crystal would distort, unless zero-point motion or heat holds it. The ions' response holds only at a minimum. Moving the atoms along the vibration at 36i cm⁻¹ would lower the space group to I4/m, R-3 or C2/m, or further, depending on how its components are combined. As calculated, the static permittivity would be 4.42.", "The lowest optical vibration's kinetic energy is 100% F, and the highest one's 100% F.", "The structure's symmetry forbids piezoelectricity.", "The remaining notes are on the crystal's structure and ground state.", "The crystal lies 7 meV per atom above another structure of this formula, one built by analogy with a form of CaSnF₆, in space group R-3."]}, "run_times": {"this_property": ["r²SCAN DFPT Γ-point phonons, permittivity and Born charges with their ground state (8 atoms, 4×4×4 k-mesh, further k-points of its own for the field's response): 28 s on 4 vCPUs (Intel Xeon)."]}}